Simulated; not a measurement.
{"formula": "AgSbF6", "space_group": "Ia-3", "property": "point defect", "of": {"defect": "interstitial Sb"}, "method": {"name": "r²SCAN supercell at one k-point, searched from several starting structures in PBEsol, relaxed in VASP, given its energies by single points in our DFT code, corrected for its size, and set against HSE06's band edges", "program": "VASP 6.6.1 for the supercells' structures, with our DFT code for their energies, our DFT code for the band edges and the permittivity, and pydefect 0.10.1 for the correction", "known_error": "This sort of defect wasn't checked systematically, but donors' levels deeper than 0.1 eV were 0.4 eV from measured ones on average, and anion vacancies' 0.6 eV; formation energies were 0.5 eV off for Schottky and Frenkel pairs, nearly all in halides, and a like calculation of neutral oxygen vacancies was 0.8 eV off. All those tests but the oxygen vacancies' had VASP's energies for the supercells, and not our DFT code's. The cells weren't relaxed again in our DFT code, which would usually change the energies only slightly."}, "notes": ["The remaining notes are on the crystal's structure and ground state.", "r²SCAN puts Cu's and Ag's filled d levels too high, so such a compound's gap is typically 1 to 2 eV too narrow, and can close.", "With spin–orbit coupling a gap in r²SCAN is usually too narrow, so it needn't be nearer the real one than the gap without."], "caution": "Some of these results are doubtful; see the notes after them.", "structure": {"cell": {"a": 9.72}, "sites": [["Ag", "8a", 0, 0, 0], ["Sb", "8b", 0.25, 0.25, 0.25], ["F", "48e", 0.1039, 0.1361, 0.3118]], "relaxed_in": "r²SCAN", "starting_structure": "a measured one from the Crystallography Open Database"}, "values": {"host_band_gap_eV": 3.73, "stable_charges": [3, 1], "further_charges_may_be_stable": true, "transition_levels": [{"charges": "+3/+1", "above_valence_band_eV": 0.9, "below_conduction_band_eV": 2.84}], "formation_energy_with_fermi_level_at_valence_band_top_eV": {"+3": -2.6, "+1": -0.81}, "formation_energy_with_fermi_level_in_mid_gap_eV": 1.05, "growth_for_these_energies": {"favours_the_defect": "most", "chemical_potentials_from_elements_at_0_K_eV": {"Sb": -2.05}, "in_equilibrium_with": ["elemental Ag", "solid SbF₃ from the Materials Project"]}, "opposite_growth": {"chemical_potentials_from_elements_at_0_K_eV": {"Sb": -9.44}, "in_equilibrium_with": ["solid Ag₃Sb₄F₂₄ from the Materials Project", "solid AgF₂ from the Materials Project"], "adds_to_formation_energy_eV": 7.39}}, "ground_state": {"method": "r²SCAN", "program": "our DFT code", "energy_above_hull_meV_per_atom": 0, "magnetic_order": "none"}, "notes_on_the_results": {"notes": ["Charges from +3 to +1 were calculated, in a supercell of 64 atoms whose images lie 9.7 Å apart. There, at one mean-value k-point, away from Γ, VASP relaxed twelve defect structures with PBEsol, and then, with r²SCAN, the best at each charge that the defect held. A relaxation stops, often at its first step in the second functional, once it is predicted to gain under 4 meV more in the first or 8 meV in the second, and that gain is counted. One that runs out of steps may have up to 50 meV left. The size correction (after Kumagai and Oba) uses a static permittivity taken as 10.2. In our DFT code's perturbation theory with r²SCAN a polar vibration is too near zero in frequency to fix the permittivity, and that vibration is taken as real and very soft.", "Aligned by the mean electrostatic potential, HSE06's valence-band top lies 1.08 eV below r²SCAN's, and its conduction-band bottom 0.55 eV above r²SCAN's, whose gap is 2.10 eV with the supercell's settings. These values leave out spin–orbit coupling, which narrows the ground state's gap by 0.15 eV. Unless it is said below, a deep level stays put while those edges move, so its depth changes by that edge's shift.", "The formation energies and levels are from single points in our DFT code with r²SCAN, at the same k-point, on the structures that VASP relaxed: the perfect cell's and the defect's at charges of +3, +2 and +1. The elements' energies are our DFT code's too, as the chemical potentials are. The structures, the spins, the orbitals that decide which states count and the band masses are VASP's. So are r²SCAN's own gap and band edges above, and the energy by which the perfect crystal traps a carrier, which therefore compares only roughly with the energies here.", "The level (+3/+1) takes more than one electron at once (negative U), and there the charge +2 lies 1.37 eV higher. It isn't known whether the defect can turn negative.", "At a charge of +3, it has 6 F at 2.20 to 2.28 Å, and one Ag atom has moved 1.4 Å away from it. At a charge of +1, it has 3 F at 1.96 Å, and one Ag atom has moved 1.3 Å away from it.", "From its element at 0 K, whatever else that would form, it costs 2.05 eV less.", "At a charge of +3 and +1 at least one starting structure didn't settle, or rearranged the whole cell, and is left out. The search stops at a charge of +3, though the defect has more electrons to lose. So a level may be missing, and the formation energy too high where the Fermi level is low. Not every starting structure settled in the search for a distortion that traps an electron at a charge of +3, so a lower state at a charge of +2 may have been missed.", "These further numbers aren't settled. At a charge of +2 the search for a trapped electron found one that is bound by 2.68 eV, but its level reached the gap's other edge, where this method can't follow it. The distortion that traps the electron costs 0.63 eV, so that its light would peak at 0.42 eV. With a calculated band mass of 0.57 free-electron masses, a hydrogen-like model would bind the electron at a charge of 0 by roughly 0.074 eV.", "No charge more negative than +1 was calculated. The defect may rearrange again to take more carriers, so which of those are stable isn't known.", "These numbers aren't settled, and are only for information. With the Fermi level at the valence-band top, the formation energy came out at 2.85 eV or less at a charge of 0. A bound isn't a run's energy, but that of the next charge with a weakly bound carrier added.", "With the Fermi level at the valence-band top, the formation energy is −0.33 eV at a charge of +2. By these runs that charge is never stable.", "F₂ is taken as no richer than at 1000 K and 1 bar, and all else is at 0 K. With the Fermi level less than 0.87 eV above the valence-band top its energy is below zero, so it would form until it had pushed the Fermi level back.", "The size correction reaches 2.8 eV, so the energy at a charge of +3 is less sure. The level (+3/+1) lies inside r²SCAN's own valence band, and would leave the gap if it moved with that edge to HSE06's. By this method, the last hole at a charge of +3 is bound hardly more deeply, if at all, than one that traps itself in the perfect crystal, which gains 0.94 eV with its self-interaction avoided. So it may belong or pass to the host, and that charge may not be stable. Only its likeliest places were calculated, so a lower one may have been missed. Only the nearest neighbours are listed, so longer bonds may be left out. HSE06 often makes so wide a gap too narrow, by a few tenths of an eV or, in the widest, by over 2 eV, so levels may lie further from one edge or both than is given, and one just inside the true gap may be missed. The edges' error also passes into the formation energies of charged states, and of those with a shallow or localised carrier.", "The remaining notes are on the crystal's structure and ground state.", "Learned potentials relaxed some other structures of this formula and put them higher, and DFT didn't calculate them, so one may still be lower.", "The ground state's band edges weren't searched for again with spin–orbit coupling, so its gap with that may be too wide."]}, "run_times": {"this_property": ["Our DFT code, r²SCAN single point (32 atoms, 5×5×5 k-mesh): 13 s on 16 vCPUs (Intel Xeon).", "Our DFT code, HSE06 single point (32 atoms, 3×3×3 k-mesh): 46 s on 16 vCPUs (Intel Xeon).", "Our DFT code, r²SCAN single point with band energies (32 atoms, 4×4×4 k-mesh, bands at 4 k-points): 21 s on 4 vCPUs (Intel Xeon).", "Our DFT code, r²SCAN DFPT Γ-point phonons, permittivity and Born charges with their ground state (32 atoms, 32 k-points, further k-points of its own for the field's response): 2.2 min on 16 vCPUs (AMD EPYC).", "pydefect, finite-size charge corrections, 25 runs: 1 to 3 s each on 4 vCPUs (AMD EPYC), summing to 48 s.", "Our DFT code, r²SCAN single point, 4 runs (1 k-point): from 37 s (65 atoms, charged cell) to 93 s (65 atoms, spin-polarised, charged cell) on 4 vCPUs (Intel Xeon), summing to 4.0 min.", "Its runs, timed or not, include those on the perfect crystal, and any on an element, but not those behind its hull of competing phases."]}}